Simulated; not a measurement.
{"material": "KNbO₃/LaAl₀.₂₅Sc₀.₇₅O₃ on K₀.₅Na₀.₅TaO₃(001)", "family": "junctions of perovskite oxides", "design": {"substrate": "K0.5Na0.5TaO3", "face": "001", "first": "KNbO3", "second": "LaAl0.25Sc0.75O3"}, "junction": "KNbO₃/LaAl₀.₂₅Sc₀.₇₅O₃ on K₀.₅Na₀.₅TaO₃(001)", "structure": "perovskite", "substrate": "K₀.₅Na₀.₅TaO₃", "face": "(001)", "method": {"program": "dft", "version": "0.2.0 for most permittivities and relaxations of superlattices", "settings": "PAW at 520 eV. Each layer is relaxed in r²SCAN as a strained bulk crystal. Its band edges are those of a dielectric-dependent hybrid, which is PBE0 with its share of exact exchange set once to the inverse of the layer's electronic permittivity in r²SCAN. r²SCAN adds the shifts from a finer k-mesh and from spin–orbit coupling. The potentials at the atoms of an r²SCAN superlattice line up the two layers, whose middles are held while the interfaces relax, and the barriers are the mean of its two interfaces'."}, "check_against_measurements": {"summary": "The barrier for holes was compared with five measured junctions (Schafranek et al., 2011; Treske et al., 2015; Baniecki et al., 2017; Kim et al., 2019; Hoffmann et al., 2026), which are too few for a verdict. Two of the five are photoemission values that their authors think 0.3 and 0.4 eV too small, and two more junctions were left out since laboratories disagree. Its mean error was 0.58 eV in a value, more than the measured values' mean size of 0.34 eV, and 0.43 eV in a change between two junctions, which beats predicting no change (0.73 eV) only through one of the five. Two barriers calculated as 1.1 eV were measured as 0.16 and 0.30 eV, and one calculated as −0.54 eV as 0.15 eV. HSE06, which hadn't been chosen beforehand, did better on the same five, with 0.37 eV in a value and 0.16 eV in a change. The barrier for electrons did worse than predicting no change, with a mean error of 1.2 eV on six junctions, whose values were derived from valence offsets and gaps, or from tunnelling fits that their authors call underestimates (Kim et al., 2017 and 2019; Cho et al., 2021). Alloys and the gaps are unchecked.", "properties": {"barrier for holes": {"bar": "missed, with too few cases, an error in a change of 0.43 eV, against a bar of 0.35 and 0.73 for predicting no change, and an error in a value of 0.58 eV, against a bar of 0.17", "least_change_taken_as_resolved": "0.75 eV"}}, "failed": {"barrier for electrons": "an error in a change of 0.83 eV, against a bar of 0.13 and 0.27 for predicting no change"}}, "warnings": "An alloy is one small ordered cell, the interfaces are undoped, and the atoms don't vibrate. Whether a layer could be grown, or would relax its strain, separate or take another structure, is untested. Each bulk layer keeps a centre of inversion, so a ferroelectric is calculated unpolarised. The superlattice's free planes can polarise. In five junctions with a titanate, barring their moves in the plane changed the r²SCAN line-up by up to 0.05 eV. Relaxed in the DFT code's r²SCAN, eleven alloys' lattice constants lay from 0.1% below to 0.8% above the interpolated ones, so an alloy's strains can be out by that much. Two B cations in equal amounts are in rock-salt order, whose gap may be far from a random alloy's. The layers share an AO plane at one interface and a BO₂ plane at the other, and the barriers are the mean of the two. Those planes leave no charge even where the cations' valences differ, so any electron gas is left out.", "definitions": "The barrier for electrons is the second layer's conduction edge less the first's, and that for holes is the first's valence edge less the second's. Of the four methods, the last is the result, and the only one that the check against measurements speaks of. The substrate only sets the lattice in the plane. Strain is positive under tension, against a lattice that in an alloy is interpolated linearly between calculated ones.", "barriers_from_the_first_layer_into_the_second_eV": {"r²SCAN": {"electrons": 2.843, "holes": -0.259}, "HSE06": {"electrons": 3.248, "holes": -0.245}, "dielectric-dependent hybrid": {"electrons": 3.306, "holes": -0.014}, "that hybrid with spin–orbit coupling": {"electrons": 3.352, "holes": -0.015}}, "calculated_alignment": "between straddling and staggered, as one barrier is under 0.1 eV", "layers": [{"material": "KNbO₃", "is_an_ordered_model_of_an_alloy": false, "strains_along_the_cell_vectors_in_the_plane_percent": [-1.5, -1.5], "principal_strains_in_the_plane_percent": [-1.5, -1.5], "strain_along_the_growth_percent": 0.59, "mean_bonds_A": {"Nb–O": 1.982}, "mean_B_O_B_angles_degrees": {"in the plane": 179.9, "across the plane": 179.9}, "electronic_permittivity_r2scan": 5.66, "share_of_exact_exchange": 0.177, "orbitals_of_the_edges_r2scan": {"valence": {"O 2p": 1.0}, "conduction": {"Nb 4d": 1.0}}, "gap_eV": {"r²SCAN": 1.985, "HSE06": 2.874, "dielectric-dependent hybrid": 3.001, "that hybrid with spin–orbit coupling": 2.956}, "structure_before_relaxing_A": {"symbols": ["O", "O", "O", "O", "O", "O", "O", "O", "O", "O", "O", "O", "Nb", "Nb", "Nb", "Nb", "K", "K", "K", "K"], "cell": [[5.567, 0.0, 0.0], [0.0, 5.567, 0.0], [0.0, 0.0, 8.064994]], "positions": [[1.252575, 1.530925, -0.201653], [4.036075, 1.252575, 0.201653], [1.530925, 4.314425, -0.201653], [4.314425, 4.036075, 0.201653], [0.27831, 0.0, 2.016248], [2.50519, 2.7835, 2.016248], [1.252575, 1.530925, 4.23415], [4.036075, 1.252575, 3.830843], [1.530925, 4.314425, 4.23415], [4.314425, 4.036075, 3.830843], [-0.27831, 0.0, 6.048745], [3.06181, 2.7835, 6.048745], [0.0, 0.0, 0.0], [2.7835, 2.7835, 0.0], [0.0, 0.0, 4.032497], [2.7835, 2.7835, 4.032497], [2.7835, 0.0, 2.016248], [0.0, 2.7835, 2.016248], [2.7835, 0.0, 6.048745], [0.0, 2.7835, 6.048745]]}, "structure_after_relaxing_A": {"symbols": ["O", "O", "O", "O", "O", "O", "O", "O", "O", "O", "O", "O", "Nb", "Nb", "Nb", "Nb", "K", "K", "K", "K"], "cell": [[5.567, 0.0, 0.0], [0.0, 5.567, 0.0], [0.0, 0.0, 8.039126]], "positions": [[1.390436, 1.39305, 8.038297], [4.173936, 1.39045, 0.000829], [1.393064, 4.17655, 8.038297], [4.176564, 4.17395, 0.000829], [0.000882, 0.000105, 2.009781], [2.782618, 2.783605, 2.009781], [1.390436, 1.39305, 4.020391], [4.173936, 1.39045, 4.018734], [1.393064, 4.17655, 4.020391], [4.176564, 4.17395, 4.018734], [5.566118, -0.000105, 6.029344], [2.784382, 2.783395, 6.029344], [0.0, -0.0, -0.0], [2.7835, 2.7835, -0.0], [0.0, -0.0, 4.019563], [2.7835, 2.7835, 4.019563], [2.783458, -8e-05, 2.009781], [4.2e-05, 2.78342, 2.009781], [2.783542, 8e-05, 6.029344], [-4.2e-05, 2.78358, 6.029344]]}}, {"material": "LaAl₀.₂₅Sc₀.₇₅O₃", "is_an_ordered_model_of_an_alloy": true, "strains_along_the_cell_vectors_in_the_plane_percent": [-1.29, -1.29], "principal_strains_in_the_plane_percent": [-1.29, -1.29], "strain_along_the_growth_percent": 1.34, "mean_bonds_A": {"Al–O": 1.942, "Sc–O": 2.077}, "mean_B_O_B_angles_degrees": {"in the plane": 152.5, "across the plane": 154.1}, "electronic_permittivity_r2scan": 4.6, "share_of_exact_exchange": 0.217, "orbitals_of_the_edges_r2scan": {"valence": {"O 2p": 0.971, "La 5p": 0.009, "La 5d": 0.01, "La 4f": 0.005}, "conduction": {"O 2p": 0.038, "Sc 3d": 0.551, "La 5d": 0.153, "La 4f": 0.256}}, "gap_eV": {"r²SCAN": 4.569, "HSE06": 5.878, "dielectric-dependent hybrid": 6.293, "that hybrid with spin–orbit coupling": 6.293}, "structure_before_relaxing_A": {"symbols": ["O", "O", "O", "O", "O", "O", "O", "O", "O", "O", "O", "O", "Al", "Sc", "Sc", "Sc", "La", "La", "La", "La"], "cell": [[5.567, 0.0, 0.0], [0.0, 5.567, 0.0], [0.0, 0.0, 8.039598]], "positions": [[1.252575, 1.530925, -0.200969], [4.036075, 1.252575, 0.200969], [1.530925, 4.314425, -0.200969], [4.314425, 4.036075, 0.200969], [0.278379, 0.0, 2.009899], [2.505121, 2.7835, 2.009899], [1.252575, 1.530925, 4.220768], [4.036075, 1.252575, 3.81883], [1.530925, 4.314425, 4.220768], [4.314425, 4.036075, 3.81883], [-0.278379, 0.0, 6.029698], [3.061879, 2.7835, 6.029698], [0.0, 0.0, 0.0], [2.7835, 2.7835, 0.0], [0.0, 0.0, 4.019799], [2.7835, 2.7835, 4.019799], [2.7835, 0.0, 2.009899], [0.0, 2.7835, 2.009899], [2.7835, 0.0, 6.029698], [0.0, 2.7835, 6.029698]]}, "structure_after_relaxing_A": {"symbols": ["O", "O", "O", "O", "O", "O", "O", "O", "O", "O", "O", "O", "Al", "Sc", "Sc", "Sc", "La", "La", "La", "La"], "cell": [[5.567, 0.0, 0.0], [0.0, 5.567, 0.0], [0.028002, 0.018469, 8.083587]], "positions": [[1.203414, 1.506915, 7.752067], [4.095431, 1.182263, 0.334089], [1.499571, 4.403206, 7.749499], [4.391588, 4.078555, 0.33152], [0.4556, 0.098999, 1.927212], [2.333921, 2.895239, 2.008825], [1.104393, 1.70093, 4.409916], [3.891262, 1.096895, 3.659183], [1.70374, 4.488574, 4.424404], [4.490609, 3.884539, 3.673671], [5.139402, -0.08053, 6.156375], [3.261081, 2.69023, 6.074762], [-0.0, -0.0, 0.0], [2.7835, 2.7835, -0.0], [0.014001, 0.009235, 4.041794], [2.797501, 2.792735, 4.041794], [2.834383, -0.156276, 1.969109], [-0.031955, 2.607895, 1.965825], [2.760619, 0.174745, 6.114478], [0.059957, 2.977574, 6.117762]]}}], "superlattice": {"thicknesses_A": {"KNbO₃": 22.1, "LaAl₀.₂₅Sc₀.₇₅O₃": 26.3}, "atoms_held": [1, 3, 6, 8, 11, 14, 17, 20, 23, 26, 29, 31, 34, 36, 39, 42, 45, 48, 51, 53, 56, 59, 63, 66, 70, 73, 76, 79, 82, 85, 89, 92, 95, 98, 102, 105, 108, 111, 115, 118], "structure_before_relaxing_A": {"symbols": ["O", "O", "O", "O", "O", "O", "O", "O", "O", "O", "O", "O", "O", "O", "O", "O", "O", "O", "O", "O", "O", "O", "O", "O", "O", "O", "O", "O", "O", "O", "O", "O", "O", "Nb", "Nb", "Nb", "Nb", "Nb", "Nb", "Nb", "Nb", "Nb", "Nb", "Nb", "K", "K", "K", "K", "K", "K", "K", "K", "K", "K", "K", "O", "O", "O", "O", "O", "O", "O", "O", "O", "O", "O", "O", "O", "O", "O", "O", "O", "O", "O", "O", "O", "O", "O", "O", "O", "O", "O", "O", "O", "O", "O", "O", "O", "O", "O", "O", "O", "O", "O", "Al", "Al", "Al", "Sc", "Sc", "Sc", "Sc", "Sc", "Sc", "Sc", "Sc", "Sc", "Sc", "La", "La", "La", "La", "La", "La", "La", "La", "La", "La", "La", "La", "La"], "cell": [[5.567, 0.0, 0.0], [0.0, 5.567, 0.0], [0.091006, 0.060024, 48.379254]], "positions": [[1.481442, 1.453074, 48.378426], [1.390436, 1.39305, 8.038297], [1.390436, 1.39305, 16.077423], [4.173936, 1.39045, 8.039955], [4.173936, 1.39045, 16.079081], [1.48407, 4.236574, 48.378426], [1.393064, 4.17655, 8.038297], [1.393064, 4.17655, 16.077423], [4.176564, 4.17395, 8.039955], [4.176564, 4.17395, 16.079081], [5.567882, 5.567105, 2.009781], [5.567882, 5.567105, 10.048907], [5.567882, 5.567105, 18.088033], [2.782618, 2.783605, 2.009781], [2.782618, 2.783605, 10.048907], [2.782618, 2.783605, 18.088033], [1.390436, 1.39305, 4.020391], [1.390436, 1.39305, 12.059517], [1.390436, 1.39305, 20.098643], [4.173936, 1.39045, 4.018734], [4.173936, 1.39045, 12.05786], [4.173936, 1.39045, 20.096986], [1.393064, 4.17655, 4.020391], [1.393064, 4.17655, 12.059517], [1.393064, 4.17655, 20.098643], [4.176564, 4.17395, 4.018734], [4.176564, 4.17395, 12.05786], [4.176564, 4.17395, 20.096986], [5.566118, 5.566895, 6.029344], [5.566118, 5.566895, 14.06847], [2.784382, 2.783395, 6.029344], [2.784382, 2.783395, 14.06847], [2.784382, 2.783395, 22.107596], [0.0, 0.0, 0.0], [5.567, 5.567, 8.039126], [5.567, 5.567, 16.078252], [2.7835, 2.7835, 8.039126], [2.7835, 2.7835, 16.078252], [5.567, 5.567, 4.019563], [5.567, 5.567, 12.058689], [5.567, 5.567, 20.097815], [2.7835, 2.7835, 4.019563], [2.7835, 2.7835, 12.058689], [2.7835, 2.7835, 20.097815], [2.783458, 5.56692, 2.009781], [2.783458, 5.56692, 10.048907], [2.783458, 5.56692, 18.088033], [5.567042, 2.78342, 2.009781], [5.567042, 2.78342, 10.048907], [5.567042, 2.78342, 18.088033], [2.783542, 5.56708, 6.029344], [2.783542, 5.56708, 14.06847], [5.566958, 2.78358, 6.029344], [5.566958, 2.78358, 14.06847], [5.566958, 2.78358, 22.107596], [1.182413, 1.493063, 23.796973], [1.210415, 1.511532, 31.88056], [1.238417, 1.530001, 39.964147], [4.102432, 1.18688, 24.462582], [4.130434, 1.205349, 32.546169], [4.158436, 1.223818, 40.629756], [4.095431, 1.182263, 0.334089], [1.47857, 4.389354, 23.794405], [1.506572, 4.407823, 31.877992], [1.534574, 4.426292, 39.961579], [4.398588, 4.083172, 24.460013], [4.42659, 4.101641, 32.5436], [4.454592, 4.12011, 40.627187], [4.391588, 4.078555, 0.33152], [0.462601, 0.103616, 26.055705], [0.490603, 0.122085, 34.139292], [0.518605, 0.140554, 42.222879], [2.340922, 2.899856, 26.137318], [2.368923, 2.918325, 34.220905], [2.396926, 2.936794, 42.304492], [1.111394, 1.705547, 28.538409], [1.139395, 1.724016, 36.621996], [1.167397, 1.742485, 44.705583], [3.898263, 1.101512, 27.787676], [3.926265, 1.119981, 35.871263], [3.954267, 1.13845, 43.95485], [1.71074, 4.493191, 28.552897], [1.738742, 4.51166, 36.636484], [1.766744, 4.530129, 44.720071], [4.49761, 3.889156, 27.802164], [4.525612, 3.907625, 35.885751], [4.553614, 3.926094, 43.969338], [5.1184, 5.472618, 22.201281], [5.146402, 5.491087, 30.284868], [5.174405, 5.509556, 38.368455], [5.202406, 5.528025, 46.452042], [3.268082, 2.694847, 30.203255], [3.296083, 2.713316, 38.286842], [3.324086, 2.731785, 46.370429], [5.574, 5.571617, 24.128493], [5.602002, 5.590086, 32.21208], [5.630005, 5.608555, 40.295667], [2.790501, 2.788117, 24.128493], [2.818503, 2.806586, 32.21208], [2.846505, 2.825055, 40.295667], [2.7835, 2.7835, -0.0], [5.588002, 5.580852, 28.170287], [5.616004, 5.599321, 36.253874], [5.644006, 5.61779, 44.337461], [2.804501, 2.797352, 28.170287], [2.832504, 2.815821, 36.253874], [2.860506, 2.83429, 44.337461], [2.841384, 5.415341, 26.097602], [2.869386, 5.43381, 34.181189], [2.897388, 5.452279, 42.264776], [5.542046, 2.612512, 26.094318], [5.570048, 2.630981, 34.177905], [5.59805, 2.64945, 42.261492], [2.739618, 0.160893, 22.159384], [2.76762, 0.179362, 30.242971], [2.795621, 0.197831, 38.326558], [2.823624, 0.2163, 46.410145], [0.066958, 2.982191, 30.246255], [0.09496, 3.00066, 38.329842], [0.122962, 3.019129, 46.413429]]}, "structure_after_relaxing_A": {"symbols": ["O", "O", "O", "O", "O", "O", "O", "O", "O", "O", "O", "O", "O", "O", "O", "O", "O", "O", "O", "O", "O", "O", "O", "O", "O", "O", "O", "O", "O", "O", "O", "O", "O", "Nb", "Nb", "Nb", "Nb", "Nb", "Nb", "Nb", "Nb", "Nb", "Nb", "Nb", "K", "K", "K", "K", "K", "K", "K", "K", "K", "K", "K", "O", "O", "O", "O", "O", "O", "O", "O", "O", "O", "O", "O", "O", "O", "O", "O", "O", "O", "O", "O", "O", "O", "O", "O", "O", "O", "O", "O", "O", "O", "O", "O", "O", "O", "O", "O", "O", "O", "O", "Al", "Al", "Al", "Sc", "Sc", "Sc", "Sc", "Sc", "Sc", "Sc", "Sc", "Sc", "Sc", "La", "La", "La", "La", "La", "La", "La", "La", "La", "La", "La", "La", "La"], "cell": [[5.567, 0.0, 0.0], [0.0, 5.567, 0.0], [0.091006, 0.060024, 48.379254]], "positions": [[1.29737, 1.550713, 47.968564], [1.390436, 1.39305, 8.038297], [1.36406, 1.414751, 16.068217], [4.173936, 1.39045, 8.039955], [4.154907, 1.403094, 16.106885], [1.574197, 4.421407, 47.953681], [1.393064, 4.17655, 8.038297], [1.373165, 4.174006, 16.064416], [4.176564, 4.17395, 8.039955], [4.137672, 4.195343, 16.097715], [5.696139, 5.580611, 1.98582], [5.567882, 5.567105, 10.048907], [5.615472, 5.551321, 18.087767], [2.680625, 2.803941, 2.099841], [2.782618, 2.783605, 10.048907], [2.715176, 2.790051, 18.107059], [1.370085, 1.410362, 4.080891], [1.390436, 1.39305, 12.059517], [1.360166, 1.41007, 20.222242], [4.189209, 1.407582, 4.001279], [4.173936, 1.39045, 12.05786], [4.073036, 1.257674, 20.042384], [1.392167, 4.207406, 4.08031], [1.393064, 4.17655, 12.059517], [1.54355, 4.30082, 20.300169], [4.173504, 4.211481, 4.003622], [4.176564, 4.17395, 12.05786], [4.297946, 4.054714, 20.046001], [5.547828, 5.57104, 6.037338], [5.566118, 5.566895, 14.06847], [2.797372, 2.791648, 6.06202], [2.784382, 2.783395, 14.06847], [2.958839, 2.694742, 22.022445], [-0.051026, 0.018445, 0.07637], [5.567, 5.567, 8.039126], [5.608161, 5.528161, 16.108949], [2.7835, 2.7835, 8.039126], [2.815165, 2.748365, 16.052025], [5.586724, 5.502228, 4.091668], [5.567, 5.567, 12.058689], [5.514227, 5.596113, 20.172983], [2.787147, 2.712789, 3.994476], [2.7835, 2.7835, 12.058689], [2.772287, 2.825834, 20.086626], [2.801743, 5.536428, 2.048701], [2.783458, 5.56692, 10.048907], [2.778874, 5.562537, 18.074531], [5.546459, 2.759224, 2.047588], [5.567042, 2.78342, 10.048907], [5.562201, 2.76213, 18.076371], [2.789001, 5.554801, 6.050645], [2.783542, 5.56708, 14.06847], [5.566331, 2.769603, 6.050638], [5.566958, 2.78358, 14.06847], [5.594837, 2.813615, 22.230631], [1.391982, 1.322041, 23.95273], [1.210415, 1.511532, 31.88056], [1.243503, 1.525806, 39.951778], [4.207804, 1.246896, 24.362892], [4.130434, 1.205349, 32.546169], [4.160657, 1.235401, 40.604141], [4.03337, 1.192386, 0.02631], [1.489246, 4.357617, 23.904812], [1.506572, 4.407823, 31.877992], [1.524678, 4.4208, 39.948454], [4.328366, 4.202768, 24.391131], [4.42659, 4.101641, 32.5436], [4.440633, 4.131232, 40.60322], [4.392871, 4.027656, 0.019357], [0.414225, 0.078194, 26.089383], [0.490603, 0.122085, 34.139292], [0.500265, 0.135796, 42.169365], [2.389717, 2.900799, 26.131763], [2.368923, 2.918325, 34.220905], [2.399109, 2.942395, 42.266288], [1.107254, 1.724394, 28.510472], [1.139395, 1.724016, 36.621996], [1.141007, 1.766227, 44.602949], [3.874243, 1.082849, 27.812058], [3.926265, 1.119981, 35.871263], [3.93342, 1.129627, 43.92819], [1.72896, 4.511379, 28.5358], [1.738742, 4.51166, 36.636484], [1.789947, 4.56536, 44.608025], [4.540615, 3.858947, 27.807087], [4.525612, 3.907625, 35.885751], [4.571118, 3.905991, 43.951846], [5.340105, 5.573506, 22.094275], [5.151534, 5.494325, 30.285386], [5.174405, 5.509556, 38.368455], [5.245847, 5.549031, 46.311587], [3.266895, 2.703053, 30.202523], [3.296083, 2.713316, 38.286842], [3.258413, 2.744435, 46.312306], [5.636602, 5.558822, 24.198164], [5.602002, 5.590086, 32.21208], [5.622198, 5.611691, 40.267199], [2.802328, 2.792517, 24.120654], [2.818503, 2.806586, 32.21208], [2.846308, 2.828135, 40.27302], [2.769412, 2.816669, 0.021797], [5.582972, 5.592334, 28.173501], [5.616004, 5.599321, 36.253874], [5.651329, 5.620483, 44.24076], [2.819643, 2.810359, 28.1665], [2.832504, 2.815821, 36.253874], [2.847127, 2.843831, 44.287197], [2.824871, 5.469345, 26.078809], [2.869386, 5.43381, 34.181189], [2.882962, 5.459255, 42.222193], [5.573887, 2.674058, 26.048967], [5.570048, 2.630981, 34.177905], [5.602183, 2.65979, 42.21855], [2.754333, 0.085907, 22.350475], [2.769361, 0.185639, 30.236558], [2.795621, 0.197831, 38.326558], [2.843519, 0.233555, 46.311947], [0.071694, 2.985746, 30.23335], [0.09496, 3.00066, 38.329842], [0.069334, 3.006892, 46.313564]]}}, "run_times": ["r²SCAN relaxation of a strained layer in the DFT code, 4 runs (20 atoms): 15 to 52 s each on 16 vCPUs (AMD EPYC).", "r²SCAN bands and permittivity of a strained layer in the DFT code, 2 runs (20 atoms): 97 to 296 s each on 16 vCPUs (AMD EPYC, Intel Xeon).", "r²SCAN, HSE06, dielectric-dependent hybrid and spin–orbit levels of a strained layer in the DFT code, 2 runs (20 atoms): 114 to 375 s each on 16 vCPUs (AMD EPYC, Intel Xeon).", "r²SCAN relaxation of the superlattice (120 atoms): 331 s on 16 vCPUs (Intel Xeon)."]}